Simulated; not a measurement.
{"formula": "YCuSi", "space_group": "P6_3/mmc", "property": "surface energy and work function", "of": {"face": "(1 0 -1 2)", "termination": "CuSi, with 2 Y at 0.43 Å beneath it as cut"}, "method": {"name": "r²SCAN on a slab", "program": "our DFT code", "known_error": "In our r²SCAN tests, work functions were 0.2 eV too low on average and up to 0.7 (37 faces of 16 crystals), and five elements' mean surface energies within 21% of measurement; compounds' are untested."}, "notes": ["The surface stress is rough: in our test on one face of a metal, it went from 0.8 to 1.9 N/m with the mesh and the thickness.", "The cut breaks 14.0 Y–Cu (3.05 Å), 14.0 Y–Si (3.05 Å) and 4.7 Cu–Si (2.37 Å) bonds per nm², for the two new faces together.", "The slab is bare and stoichiometric. A learned potential (PET-OMat) chose its cut and starting positions, from which r²SCAN relaxed it. A reconstruction may have been missed, and no other thickness was tried."], "caution": "Some of these results are doubtful; see the notes after them.", "structure": {"cell": {"a": 4.098, "c": 7.678}, "sites": [["Y", "2a", 0, 0, 0], ["Cu", "2c", "1/3", "2/3", 0.25], ["Si", "2d", "1/3", "2/3", 0.75]], "relaxed_in": "r²SCAN", "starting_structure": "a measured one from the Crystallography Open Database", "slab": {"atoms": 30, "thickness_A": 13.0, "surface_cell": {"a": 4.1, "b": 10.46, "gamma": 90.0}}}, "values": {"surface_energy_J_per_m2": 1.41, "work_function_eV": 3.23, "tensile_surface_stress_averaged_over_directions_N_per_m": 1.5, "outer_atoms_move_out_from_slab_middle_A": {"Cu": -0.81, "Si": -0.31}}, "ground_state": {"method": "r²SCAN", "program": "our DFT code", "energy_above_hull_meV_per_atom": 0, "magnetic_order": "none"}, "notes_on_the_results": {"notes": ["Relaxing forms new Cu–Si bonds of 2.56 Å in place of severed ones.", "It moves Cu atoms by up to 1.1 Å, so the values are of a face that has rearranged, and may no longer end as it was cut.", "The remaining notes are on the crystal's structure and ground state.", "An estimate puts this formula's other structure higher. It rests on a stored DFT result in ABINIT's r²SCAN, shifted by a fit to the scale of our DFT code's r²SCAN. Only the shift depends on a structure that a learned potential relaxed."]}, "run_times": {"this_property": ["The learned potential PET-OMat, first guess at the structure, which DFT may not use (6 atoms): 7 s on 4 vCPUs (Intel Xeon).", "The learned potential PET-OMat, screening and relaxations of candidate slabs, 3 runs (at most 112 atoms): from 30 s (1 face) to 5.6 min (13 faces) on 16 vCPUs (AMD EPYC), summing to 7.2 min.", "Our DFT code, r²SCAN relaxation in a fixed cell (30 atoms, 36 k-points, cell with vacuum, 7 steps): 2.4 min on 4 vCPUs (Intel Xeon 6975P-C).", "Our DFT code, r²SCAN relaxation in a fixed cell, 4 runs (cell with vacuum): from 12 s (12 atoms, 81 k-points, 6 steps) to 51 s (24 atoms, 45 k-points, 6 steps) on 16 vCPUs (AMD EPYC), summing to 2.1 min.", "Our DFT code, r²SCAN single point, 5 runs: from 20 s (12 atoms, 1,008 k-points) to 68 s (24 atoms, 112 k-points, cell with vacuum) on 16 vCPUs (AMD EPYC), summing to 3.9 min.", "Our DFT code, r²SCAN single point, 4 runs: from 12 s (6 atoms, 1,764 k-points) to 55 s (6 atoms, 2,100 k-points) on 4 vCPUs, summing to 2.4 min.", "Together these used 3.9 vCPU-hours.", "These runs were for 5 cuts of its faces together."]}}